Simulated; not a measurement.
{"formula": "Y2Pd5Au5", "space_group": "C2/m", "property": "electric field gradients and quadrupole couplings", "method": {"name": "r²SCAN", "program": "our DFT code", "known_error": "These runs use's own PAW data, which differ from the ground state's."}, "notes": ["The gradients are for atoms at rest. Vzz is the tensor's principal value of largest size. A coupling is the size of eQVzz/h, for the isotope's tabulated quadrupole moment Q (Stone, IAEA, INDC(NDS)-0833, 2021). A site's number counts its element's sites in the structure's order.", "Spin–orbit coupling is left out, which can move the gradients at and beside Au. In our tests it moved some heavy elements' by next to nothing, and Bi's in Bi₂Se₃ by over half."], "caution": "Some of these results are doubtful; see the notes after them.", "structure": {"cell": {"a": 12.109, "b": 4.149, "c": 9.28, "beta": 114.98}, "sites": [["Y", "4i", 0.0838, 0, 0.7478], ["Pd", "2a", 0, 0, 0], ["Pd", "4i", 0.1672, 0, 0.4947], ["Pd", "4i", 0.2556, 0, 0.2533], ["Au", "2d", 0, 0.5, 0.5], ["Au", "4i", 0.3366, 0, 0.9956], ["Au", "4i", 0.4068, 0, 0.7443]], "relaxed_in": "r²SCAN", "starting_structure": "a calculated one from the Alexandria database"}, "values": {"sites": {"Y": {"Vzz_1e21_V_per_m2": 1.78, "asymmetry": 0.0}, "Pd1": {"Vzz_1e21_V_per_m2": 11.7, "asymmetry": 0.19, "isotope": "105Pd", "quadrupole_coupling_size_MHz": 187, "highest_NQR_line_MHz": 55.6}, "Pd2": {"Vzz_1e21_V_per_m2": -3.61, "asymmetry": 0.42, "isotope": "105Pd", "quadrupole_coupling_size_MHz": 57.7, "highest_NQR_line_MHz": 16.8}, "Pd3": {"Vzz_1e21_V_per_m2": -6.35, "asymmetry": 0.11, "isotope": "105Pd", "quadrupole_coupling_size_MHz": 101, "highest_NQR_line_MHz": 30.3}, "Au1": {"Vzz_1e21_V_per_m2": -22.6, "asymmetry": 0.21, "Vzz_axis": "at 40° to its shortest bond (to Pd)", "isotope": "197Au", "quadrupole_coupling_size_MHz": 299, "highest_NQR_line_MHz": 151}, "Au2": {"Vzz_1e21_V_per_m2": 11.6, "asymmetry": 0.58, "Vzz_axis": "at 72° to its shortest bond (to Au)", "isotope": "197Au", "quadrupole_coupling_size_MHz": 154, "highest_NQR_line_MHz": 81.0}, "Au3": {"Vzz_1e21_V_per_m2": -11.3, "asymmetry": 0.38, "Vzz_axis": "at 32° to its shortest bond (to Au)", "isotope": "197Au", "quadrupole_coupling_size_MHz": 150, "highest_NQR_line_MHz": 76.6}}}, "ground_state": {"method": "r²SCAN", "program": "our DFT code", "energy_above_hull_meV_per_atom": 30, "magnetic_order": "none"}, "notes_on_the_results": {"notes": ["By Löwdin's projections in our DFT code, Au1's d orbitals hold 9.63 electrons, and dxy + dx²−y² − (dxz + dyz)/2 − dz² is −0.03, with z along the axis of Vzz; Au2's d orbitals hold 9.66 electrons, and dxy + dx²−y² − (dxz + dyz)/2 − dz² is +0.01, with z along the axis of Vzz; Au3's d orbitals hold 9.70 electrons, and dxy + dx²−y² − (dxz + dyz)/2 − dz² is −0.01, with z along the axis of Vzz. These counts move charge from anions to cations, so they compare only between sites with like neighbours, and to about 0.03 electron. A positive imbalance makes Vzz more positive, but uneven p orbitals, which aren't counted, often outweigh it.", "The gradient at Pd1, Pd2 and Pd3 is what is left of large parts that cancel. In our repeats of gradients over 0.3 × 10²¹ V/m² that passed our other checks, our DFT code's and VASP's sizes differed by over a quarter at 3 of 36 sites of Pd.", "The gradient at Au1, Au2 and Au3 is less sure than the known error says. Those of linear gold(I) were 11 to 38% too small, and those of square-planar gold(III) up to 1.9 mm/s off, most of all where the measured one is near zero.", "At Y, Pd1, Pd2 and Pd3, a coarser mesh of k-points may change the gradient by up to a quarter, or by 0.04 × 10²¹ V/m² where it is small."]}, "run_times": {"this_property": ["Our DFT code, r²SCAN single point with electric field gradients (12 atoms, 972 k-points): 67 s on 16 vCPUs (Intel Xeon).", "Our DFT code, r²SCAN single point with electric field gradients on a coarser k-mesh as a check (12 atoms, 480 k-points): 38 s on 4 vCPUs (Intel Xeon).", "Our DFT code, r²SCAN single point (12 atoms, 480 k-points): 27 s on 16 vCPUs (AMD EPYC).", "Together these used 28 vCPU-minutes."]}}